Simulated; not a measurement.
{"formula": "Cs3Pb2P7O21", "space_group": "P-1", "property": "refractive index and optical absorption", "method": {"name": "r²SCAN by independent particles, moved to HSE06's gap, without excitons, local fields, phonons or spin–orbit coupling", "program": "dft", "known_error": "In our tests on 54 crystals with direct gaps over 1.2 eV, it missed the refractive index measured below the gap by 3% on average, while Abbe numbers were about a quarter too high, and absorption near the edge was often only half the measured."}, "notes": ["If p, d or f levels of Pb form a band edge, spin–orbit coupling mixes them, which can brighten a weak or forbidden transition, though not one that parity forbids.", "The onsets share the error of HSE06's gap. In our tests on 56 compounds of Tl, Pb or Bi, HSE06 without spin–orbit coupling missed the measured gap by 0.5 eV on average, and was usually too wide.", "Coordinates of k are in the reciprocal axes of the conventional cell.", "The remaining notes are on the crystal's structure and ground state.", "The gap in r²SCAN is typically 20 to 30% too narrow, by our tests.", "With spin–orbit coupling a gap in r²SCAN is usually too narrow, so it needn't be nearer the real one than the gap without."], "caution": "Some of these results are doubtful; see the notes after them.", "values": {"refractive_index_at_long_wavelengths": 1.65, "electronic_permittivity": 2.72, "refractive_index_at_589_nm": 1.67, "refractive_index_at_589_nm_by_polarisation": {"at 40° from b": 1.66, "at 37° from a": 1.66, "at 41° from c": 1.68}, "birefringence_at_long_wavelengths": 0.014, "birefringence_at_589_nm": 0.015, "abbe_number": 54, "onset_of_direct_absorption_at_1_per_μm_eV": 6.45, "onset_above_band_gap_eV": 0.02, "onset_of_direct_absorption_at_10_per_μm_eV": 6.6, "direct_absorption_at_589_nm_per_μm": 0, "efficiency_of_an_ideal_solar_cell_0.5_μm_thick_by_direct_absorption_percent": 0.0}, "structure": {"cell": {"a": 6.805, "b": 7.916, "c": 22.226, "alpha": 86.49, "beta": 83.11, "gamma": 65.88}, "sites": [["Cs", "2i", 0.128, 0.3144, 0.2355], ["Cs", "2i", 0.2475, 0.7902, 0.8881], ["Cs", "2i", 0.3011, 0.8021, 0.4211], ["Pb", "2i", 0.3937, 0.8302, 0.1146], ["Pb", "2i", 0.4145, 0.8109, 0.6244], ["P", "2i", 0.0135, 0.338, 0.9342], ["P", "2i", 0.0396, 0.5955, 0.5887], ["P", "2i", 0.0453, 0.8786, 0.2659], ["P", "2i", 0.195, 0.2549, 0.5177], ["P", "2i", 0.2745, 0.2723, 0.038], ["P", "2i", 0.3628, 0.1517, 0.7462], ["P", "2i", 0.4663, 0.5593, 0.2493], ["O", "2i", -0.0011, 0.2986, 0.4762], ["O", "2i", 0.0466, -0.0008, 0.6806], ["O", "2i", 0.0452, 0.8057, 0.0888], ["O", "2i", 0.0666, 0.3892, 0.5742], ["O", "2i", 0.0862, 0.269, 0.0016], ["O", "2i", 0.1061, 0.9574, 0.2077], ["O", "2i", 0.1049, 0.2255, 0.7461], ["O", "2i", 0.1599, 0.3226, 0.3687], ["O", "2i", 0.1747, 0.3989, 0.8995], ["O", "2i", 0.2122, 0.4885, 0.0484], ["O", "2i", 0.2485, 0.0628, 0.5411], ["O", "2i", 0.2497, 0.5879, 0.6045], ["O", "2i", 0.2492, 0.183, 0.0981], ["O", "2i", 0.2501, 0.7002, 0.2871], ["O", "2i", 0.3618, 0.3131, 0.4855], ["O", "2i", 0.3622, 0.3569, 0.7416], ["O", "2i", 0.43, 0.564, 0.1841], ["O", "2i", 0.4313, 0.0624, 0.8055], ["O", "2i", 0.461, 0.6252, 0.7204], ["O", "2i", 0.4764, 0.0496, 0.6895], ["O", "2i", 0.4901, 0.2018, 0.0021]], "relaxed_in": "r²SCAN", "starting_structure": "a measured one from the Crystallography Open Database"}, "ground_state": {"method": "r²SCAN", "program": "dft", "energy_above_hull_meV_per_atom": 0, "magnetic_order": "none"}, "notes_on_the_results": {"notes": ["Every transition is moved up by 0.88 eV, which makes the least direct gap 6.44 eV, as in HSE06. That is also its band gap, to within 0.02 eV.", "The transition across r²SCAN's least direct gap, at a point near k = (0.37, 0.36, 0.64), is weak: its Kane energy 2|p|²/m is 0.10 eV, as a mean over polarisations. The first transition at that point whose mean Kane energy is 1 eV or more lies 0.08 eV higher.", "The polarisations' onsets lie close together: their spread, from where one reaches 1 per μm to where all do, is 0.07 eV.", "Up to 13 eV, the mean ε₂, smoothed by 0.1 eV, has a peak of 1.7 at 7.7 eV.", "Spin–orbit coupling, which is left out, narrows the least direct gap by 0.75 eV, and may move the onsets by as much.", "The remaining notes are on the crystal's structure and ground state.", "The ground state's band edges weren't searched for again with spin–orbit coupling, so its gap with that may be too wide."]}, "run_times": {"this_property": ["HSE06 single point with band energies (66 atoms, 6 k-points, bands at 9 k-points): 62 s on 32 vCPUs (AMD EPYC).", "r²SCAN single point with independent-particle optics (66 atoms, 24 k-points, 12-point k-mesh for the optics, 451 bands, k·p interpolation between the k-points): 2.0 min on 16 vCPUs (AMD EPYC).", "r²SCAN single point with independent-particle optics (66 atoms, 24 k-points, 1 k-point for the optics, 146 empty bands): 89 s on 16 vCPUs (AMD EPYC).", "Together these used 89 vCPU-minutes."]}}